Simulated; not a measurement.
{"formula": "Ba2EuPaO6", "space_group": "P2_1/c", "property": "magnetic ground state among collinear orders", "method": {"name": "r²SCAN", "program": "dft", "known_error": "On compounds whose moments are Eu's in our tests, it told rightly whether a magnet has a net moment or is an antiferromagnet in 40 of 65, gave a net moment to 25 of the 51 antiferromagnets, and gave moments to all 6 that have no magnetic order. Its competing phases and elements may have used any of our builds. Put on one zero, their energies agreed within 0.13 meV per atom in nine of ten, but about one magnetic run in fifty ended in another state."}, "notes": ["The moments are spins alone, and a site's is that within a sphere whose radius is about 0.4 of its atom's shortest bond.", "The values with spin–orbit coupling rest on a further run, with no atom moved and the spins started along c. All the others leave it out.", "Few compounds of Pa have been made, so a missing competing phase is likelier than usual.", "r²SCAN puts Eu's filled 4f levels too high, which narrows the gap of a compound of divalent Eu or closes it, and its volume can be 5% too small. It also binds trivalent Eu too weakly, by about 0.6 eV for each Eu atom beyond its usual error, in our test against measurement.", "Beside the open 4f shell of trivalent Ce, Eu or Yb, the gap in r²SCAN usually opens at the 4f levels, and was 4 to 8 times too narrow in our tests on five oxides."], "caution": "Some of these results are doubtful; see the notes after them.", "values": {"magnetic_order": "ferromagnetic", "kind_of_order_is_decided_in_this_method": false, "net_moment_μB_per_formula_unit": 6.0, "magnetisation_T": 0.41, "site_moments_μB": {"Eu": 5.95}, "with_spin_orbit": {"sizes_of_spin_moments_μB": {"Eu": 5.93}, "net_spin_moment_μB_per_formula_unit": 5.98}, "without_it_on_the_same_k_points": {"sizes_of_spin_moments_μB": {"Eu": 5.96}, "net_spin_moment_μB_per_formula_unit": 6.0}, "list_of_orders": [{"order": "parallel spins", "energy_meV_per_magnetic_atom": 0}, {"order": "spins opposed in 2/5 of the Eu–Eu pairs at 6.23 Å and none at 6.25 Å", "energy_meV_per_magnetic_atom": 0.7}, {"order": "spins opposed in 3/5 of the Eu–Eu pairs at 6.23 Å and all at 6.25 Å", "energy_meV_per_magnetic_atom": 0.8}, {"order": "spins opposed in 3/5 of the Eu–Eu pairs at 6.23 Å and none at 6.25 Å", "energy_meV_per_magnetic_atom": 0.8}]}, "structure": {"cell": {"a": 6.251, "b": 6.23, "c": 10.768, "beta": 125.3}, "sites": [["Ba", "4e", 0.257, 0.0228, 0.75], ["Eu", "2a", 0, 0, 0], ["Pa", "2d", 0.5, 0, 0.5], ["O", "4e", 0.1789, 0.0219, 0.2584], ["O", "4e", 0.2715, 0.7154, 0.0401], ["O", "4e", 0.3322, 0.2291, 0.0461]], "relaxed_in": "r²SCAN", "starting_structure": "a guess, made by putting other elements into another crystal's structure, and relaxing or resizing it with learned potentials"}, "ground_state": {"method": "r²SCAN", "program": "dft", "energy_above_hull_meV_per_atom": 0}, "notes_on_the_results": {"notes": ["By their coarse meshes of k-points, the list's energies can be several meV off.", "Learned potentials relaxed some other structures of this formula and put them higher, and DFT didn't calculate them, so one may still be lower.", "Its Eu has a moment of about 6 μB, which marks it as trivalent, or nearly so. The real trivalent ion has no moment in its ground state, since its orbital moment, which is left out here, cancels its spin. r²SCAN also puts its one empty majority-spin 4f level at or just above the Fermi level, which closes any real gap or makes it far too narrow.", "The magnetic order is undecided, since the lowest states are too close to rank with confidence. One of them has opposed spins and no net moment, and the values are for another.", "This is the lowest state found from eight collinear starts. The list's distances and energies, per Eu, are from rougher runs with fewer k-points, on the structure relaxed from parallel spins. With the full k-points, and relaxed only where that promised a gain, the best other state of short period (spins opposed in 3/5 of the pairs at 6.23 Å and all at 6.25 Å) lies 0.8 meV per Eu higher. An order that turns over less often, as with two layers up and two down, or unevenly, as with one spin in four, lies closer to parallel spins, at +0.7 meV per Eu with the full k-points, but isn't counted as the best other state. The gap depends on the order: in r²SCAN and on the same k-points, another state, with opposed spins and no net moment, has a gap that is 0.08 eV wider. In the rougher runs, an opposed order at +1.1 meV per Eu has a gap in r²SCAN that is 0.16 eV wider than parallel spins'. The list leaves out further states, from +1.0 up."]}}